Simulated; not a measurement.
{"formula": "YFeO3", "space_group": "Pnma", "property": "relaxed structure and ground state", "method": {"name": "revPBE+D3", "program": "dft", "in_general": "The crystal is relaxed with density functional theory in a plane-wave PAW code, using revPBE+D3, with spin. That is revPBE, a GGA functional, with the D3(BJ) correction for dispersion forces. DFT starts from a learned potential's guess (PET-MAD or PET-OMat) where that lies near the starting structure, and from the starting structure too where the guess goes far. A few collinear magnetic orders are tried wherever a moment survives, and the relaxation keeps the starting symmetry unless such an order lowers it. All this is at 0 K, for perfectly ordered crystals, without zero-point energy, spin–orbit coupling or a Hubbard U."}, "values": {"volume_Å3_per_atom": 11.26, "density_g_per_cm3": 5.68, "formation_energy_eV_per_atom": -2.421, "band_gap_eV": 0.64, "least_direct_gap_eV": 0.64, "magnetic_order": "antiferromagnetic", "net_spin_moment_μB_per_formula_unit": 0.0, "largest_atomic_spin_moment_μB": 3.55}, "structure": {"cell": {"a": 5.631, "b": 7.604, "c": 5.26}, "sites": [["Y", "4c", 0.0726, 0.25, 0.4795], ["Fe", "4a", 0, 0, 0], ["O", "4c", 0.4596, 0.25, 0.6144], ["O", "8d", 0.1937, 0.5582, 0.6911]], "relaxed_in": "revPBE+D3", "starting_structure": "a measured one from the Crystallography Open Database", "before_relaxation": {"space_group": "Pnma", "cell": {"a": 5.588, "b": 7.595, "c": 5.274}, "sites": [["Y", "4c", 0.0685, 0.25, 0.4821], ["Fe", "4a", 0, 0, 0], ["O", "4c", 0.4603, 0.25, 0.6104], ["O", "8d", 0.1954, 0.5567, 0.6922]]}}, "measured": ["Measured at an unlisted temperature: a = 5.588 Å, b = 7.595 Å and c = 5.274 Å (Acta Crystallographica B, 1995; COD 2101386). The relaxed volume is 0.6% larger. In the measured cell, the relaxed fractional coordinates put every atom within 0.03 Å of its measured place."], "notes_on_the_results": {"notes": ["Relaxed YFeO₃: space group Pnma, 20 atoms in the primitive cell, 11.26 Å³ per atom, 5.68 g/cm³", "Neighbours: Y has 8 O at 2.23 to 2.68 Å [1 more O at 3.19 Å]. Fe has 6 O (4 at 2.01 and 2 at 2.04 Å) [FeO₆ octahedron]. O1 has 2 Fe at 2.01 Å (143° apart) and 2 Y at 2.23 and 2.29 Å. O2 has 2 Fe at 2.01 and 2.04 Å (144° apart) and 3 Y (1 at 2.28, 1 at 2.48 and 1 at 2.68 Å). The shortest Y–Fe distance is 3.07 Å, Y–Y 3.71 Å and Fe–Fe 3.80 Å.", "Formation energy: −2.421 eV per atom, from hcp Y (space group P6_3/mmc), ferromagnetic bcc Fe (space group Im-3m) and O₂ molecules.", "Magnetism: antiferromagnetic, with no net moment. Spins are opposed in all of the Fe–Fe pairs at 3.80 Å and in all at 3.85 Å. The spins form alternating (110) layers, 2.3 Å apart. The pairs that O bridges at over 140° are Fe–O–Fe at 3.80 Å (143°) and 3.85 Å (144°), all opposed. The moments within atomic spheres, whose radii are about 0.4 of each atom's shortest bond and so grow with it, are Fe ±3.55 μB.", "This is the lowest state found from 30 collinear starts. On one structure close to the final one, rougher runs with fewer k-points give the states these energies in meV per Fe, by the share of Fe–Fe pairs that are opposed: this order (all at 3.80 Å and all at 3.85 Å), −253; none at 3.80 Å and all at 3.85 Å, −158; half at 3.80 Å and half at 3.85 Å, −97; none at 3.80 Å and half at 3.85 Å, −71; parallel, 0. With each relaxed and with the full k-points, this state lies 202 meV per Fe below parallel spins. The list leaves out further states, from −60 up. In the list, the states at −158, −71 and 0 are metals.", "Band gap (revPBE+D3): 0.64 eV, direct, at the zone-boundary point k = (0, 0.5, 0.5). Here k is in the reciprocal axes of the conventional cell."]}, "run_times": {"this_calculation": ["revPBE+D3 single point, 22 runs (20 atoms): from 4 s (90 k-points, light settings) to 33 s (72 k-points, spin-polarised, light settings) on 4 vCPUs, summing to 5.7 min.", "revPBE+D3 single point, 19 runs (spin-polarised): from 10 s to 71 s (both of those: 40 atoms, 48 k-points, light settings) on 16 vCPUs, summing to 7.8 min.", "revPBE+D3 relaxation, 3 runs (20 atoms, spin-polarised): from 88 s (90 k-points, 8 steps) to 4.7 min (180 k-points, 12 steps) on 16 vCPUs, summing to 9.4 min.", "revPBE+D3 single point with band energies, 2 runs (20 atoms, 180 k-points, spin-polarised): 33 s (bands at 38 k-points) and 57 s (bands at 166 k-points) on 16 vCPUs (Intel Xeon).", "s-dftd3, D3 dispersion energies at several volumes (20 atoms): 1 s on 4 vCPUs (Intel Xeon).", "Together these used 5.4 vCPU-hours."]}}